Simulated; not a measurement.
{"formula": "RaOsO3", "space_group": "P6_3/mmc", "property": "plasma frequency and Fermi velocity", "method": {"name": "r²SCAN", "program": "The DFT code and BoltzTraP2 26.3.1", "known_error": "In our tests on 28 metals, its plasma frequencies missed the measured ones by 13% in the median and were mostly too high, most of all in the magnets Fe and FeSn, at 1.7 and 2.6 times the measured."}, "notes": ["BoltzTraP2 interpolated the bands from 94 irreducible k-points. The sums over the Fermi surface are at 300 K, without spin–orbit coupling. The plasma frequency is Drude's, unscreened. All electrons are taken to have one mean free path λ, which isn't calculated. Correlations that make electrons heavier are left out.", "These are the figures of the magnetic order that is given, and can change much with that order.", "The remaining notes are on the crystal's structure and ground state.", "Nearly all the compounds of Ra from which the hull is built are copies of like elements' compounds, so a missing competing phase is likelier than usual.", "Without a U, r²SCAN can turn an insulating oxide or halide with moments into a metal.", "The magnetic orders were compared without spin–orbit coupling, which is strong on Os, and can change which is lowest.", "r²SCAN can give a metal moments that are too large, or that the real one lacks, and can choose the wrong order."], "caution": "The crystal's structure or ground state is in some doubt; see the notes after the results.", "values": {"plasma_frequency_eV": 1.58, "rms_fermi_velocity_1e5_m_per_s": 2.36, "resistivity_times_mean_free_path_1e-16_ohm_m2": 50.0, "lowest_plasma_frequency_eV": 1.39, "highest_plasma_frequency_eV": 1.66, "resistivity_times_mean_free_path_along_best_axis_1e-16_ohm_m2": 40.8, "resistivity_times_mean_free_path_along_worst_axis_1e-16_ohm_m2": 90.7}, "structure": {"cell": {"a": 5.857, "c": 9.612}, "sites": [["Ra", "2a", 0, 0, 0], ["Ra", "2c", "1/3", "2/3", 0.25], ["Os", "4f", "1/3", "2/3", 0.6179], ["O", "6g", 0.5, 0, 0], ["O", "6h", 0.8211, 0.6422, 0.25]], "relaxed_in": "r²SCAN", "starting_structure": "a guess, made by putting other elements into another crystal's structure, with its cell estimated from like compounds, by learned potentials and a fit to DFT's volumes"}, "ground_state": {"method": "r²SCAN", "program": "dft", "energy_above_hull_meV_per_atom": 41, "magnetic_order": "antiferromagnetic"}, "notes_on_the_results": {"notes": ["The plasma frequency is 1.66 eV in the ab plane and 1.39 along c, with a root mean square of 1.58. On their own k-mesh, these sums have 0.24 states per eV and atom at the Fermi level.", "The resistivity times λ is 40.8 × 10⁻¹⁶ Ω m² in the ab plane and 90.7 along c, with a harmonic mean of 50.0.", "The remaining notes are on the crystal's structure and ground state.", "Another structure of this formula, one built by analogy with a form of BaRuO₃, in space group R-3m, lies 10 meV per atom below the crystal.", "By the formula's charges, its Os has four 5d electrons, and in an octahedron spin–orbit coupling usually leaves such an ion with no moment (J = 0). So the real crystal may well have no moments on Os, and no order of them. In our tests K₂OsBr₆ and Ba₂YIrO₆ kept their moments even with the coupling, though both are really non-magnetic (Warzanowski et al., doi:10.1103/PhysRevB.108.125120, 2023; and Hammerath et al., arXiv:1707.06027, 2017)."]}, "run_times": {"this_property": ["r²SCAN single point with band energies, 3 runs (20 atoms, 375 k-points, spin-polarised): from 66 s (bands at 40 k-points) to 3.5 min (bands at 320 k-points) on 16 vCPUs (Intel Xeon), summing to 6.2 min.", "BoltzTraP2, band interpolation and Boltzmann transport, 2 runs (20 atoms, 10 bands): 4 s (94 irreducible k-points) and 5 s (40 irreducible k-points) on 4 vCPUs (AMD EPYC).", "Together these used 99 vCPU-minutes."]}}